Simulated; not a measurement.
{"title": "H₂(g) + Cl* → H* + HCl(g), at a surface In atom at the trench's edge on InAs(001)-β2(2×4)", "sort": "exchange with a surface group", "process": "epitaxy on InAs from the vapour, or its doping, pretreatment or contamination", "equation": "H₂(g) + Cl* → H* + HCl(g)", "surface": "InAs(001)-β2(2×4): two As dimers on top and one in a trench. It is clean but for the reacting site. The site is a threefold atom at the trench's edge and the dimer atom that it bears (In and As), of which the first bears Cl and the second H. The step takes place at the first of those two atoms. In the equation, * marks a group on the surface.", "molecules": ["hydrogen"], "series": [{"series": "exchange with a surface group, as the crystal changes (reaction: H₂(g) + Cl* → H* + HCl(g); face: (001)-β2(2×4); cover of the other sites: none; site: a threefold atom at the trench's edge and the dimer atom that it bears; other atom's group: H)", "what_changes": "the crystal", "here": "InAs, at a surface In atom at the trench's edge"}, {"series": "exchange with a surface group, as the reaction changes (crystal: InAs; face: (001)-β2(2×4); cover of the other sites: none; other atom's group: H; at a surface In atom at the trench's edge)", "what_changes": "the reaction", "here": "H₂(g) + Cl* → H* + HCl(g)"}], "method": {"slab": "The slab has 7 atomic layers, and was built at the bulk's r²SCAN+rVV10 lattice constants. Its lowest two layers are held, as is the underside's ending of H on three dangling bonds in four. The top's reconstruction and cover were chosen, and weren't tested against others. For this record DFT relaxed all but the 56 held atoms of the slab's 126 (In₄₄As₅₆H₂₅Cl), in a periodic cell of 17.20 by 17.20 Å at 90° (2.96 nm²) that is 30 Å high.", "dft": "Plane-wave PAW DFT in our DFT code, with a cutoff of 510 eV (around which the plane waves fade out), the single k-point (0.25, 0.25), Gaussian smearing of 0.02 eV and a dipole correction. Each gas is one molecule in a box, at the same cutoff. Structures were converged on r²SCAN+rVV10's own forces, to 0.03 eV/Å unless a doubt says otherwise, by our optimiser, in which a learned potential only chooses the next point. Each energy is then a single point with a search for lower electronic states, magnetic ones included. The values in HSE06-D3(BJ), rev-vdW-DF2 and RPBE are such single points on r²SCAN+rVV10's structures, and not those methods' own minima or saddles. RPBE has no dispersion term, so can put a state that dispersion binds, as it does a large adsorbed molecule, far too high.", "search": "Paths were searched with the potential PET-MAD (PET-MAD-S 1.6, learned from r²SCAN without spin), with D3(BJ) added. From 1 choice of reacting atoms it relaxed 112 poses with the bonds half made, tried to climb from 16 of them to saddles, and drove the bonds from 10 other starts, and found 26 paths, repeats included. One of the lowest paths was then tried in DFT. Each saddle has a negative curvature in DFT, and was followed down on both sides. A lower path, or another reaction altogether, may exist. Any barrier between the gas and the path's start wasn't searched for in DFT.", "zero_point_terms": "They are harmonic, from the vibrations of 8 atoms at and around the reacting bonds, with all the others held. Each is for r²SCAN+rVV10's own states, and needn't suit a method whose value is between others.", "warnings": "The optimiser's points go through the program's interface for dynamics, which can warn of a trajectory's energy whenever the search jumps to an unrelated structure. A real change of electronic state at a given structure shows against its single point, and is then listed as a doubt."}, "known_errors": ["This sort of step hasn't been checked against measurements. Where 17 of our saddles' energies from the gas were set against experiments, mostly for small molecules on silicon and metals, r²SCAN+rVV10 was off by 0.38 eV on average (70% of their mean size), and too low in 16. On the same structures the error was 0.30 eV (55%) in rev-vdW-DF2, 0.28 eV (51%) in RPBE.", "In 94 random steps of this kind, a second search with two to four times the tries found a path more than 0.1 eV lower, or one with no barrier, in 6, where barriers averaged 1.0 eV. Six slower ones hadn't ended, and neither search can find a mechanism that wasn't among its routes.", "On our structures, mostly of non-metals, VASP's single points repeated 133 of r²SCAN+rVV10's barriers to 0.008 eV on average (1% of their mean size), and 159 reaction energies to 0.012 eV (1%). A finer k-mesh moved such values by under 0.01 eV on average (under 1%), and by 0.17 eV at most.", "Energies are electronic ones, extrapolated to no smearing, with no zero-point, thermal or entropy terms and no spin–orbit coupling. They hold for this slab and coverage, and the slab's size wasn't varied for this case."], "reacting_bonds": {"site_and_mechanism": "the molecule's H atom bonds to the surface group's Cl atom, and the rest of the molecule stays on the surface", "bonds_to_form": ["H128–Cl126"], "bonds_to_break": ["H127–H128"], "pairs_that_the_search_drew_together": ["H127–In14"], "bonds_free_to_break_or_stay": ["In14–Cl126"]}, "outcome": "One saddle was found on the path. The path's largest rise is from the path's start to the products apart.", "values": [{"quantity": "barrier", "definition": "The energy of the saddle less that of the path's start.", "eV": {"r²SCAN+rVV10": 1.04, "HSE06-D3(BJ)": 1.08, "rev-vdW-DF2": 1.03, "RPBE": 1.37}, "agreement": "The slab's 3 methods with dispersion span 0.05 eV, or 5% of r²SCAN+rVV10's value.", "zero_point_term_to_add_eV": {"r²SCAN+rVV10": -0.02}}, {"quantity": "saddle's energy from the gas", "definition": "The energy of the saddle less that of the reactants apart. It's negative where the saddle lies below the gas's level.", "eV": {"r²SCAN+rVV10": 0.97, "HSE06-D3(BJ)": 0.98, "rev-vdW-DF2": 0.97, "RPBE": 1.39}, "agreement": "The slab's 3 methods with dispersion agree on the sign, and span 0.01 eV, or 1% of r²SCAN+rVV10's value. RPBE, without dispersion, has the same sign as r²SCAN+rVV10.", "zero_point_term_to_add_eV": {"r²SCAN+rVV10": 0.04}}, {"quantity": "reverse barrier", "definition": "The energy of the saddle less that of the path's end.", "eV": {"r²SCAN+rVV10": 0.03, "HSE06-D3(BJ)": 0.12, "rev-vdW-DF2": 0.03, "RPBE": 0.13}, "agreement": "The slab's 3 methods with dispersion span 0.09 eV.", "zero_point_term_to_add_eV": {"r²SCAN+rVV10": -0.03}}, {"quantity": "largest rise", "definition": "Each method's own largest rise from one state to a later one, between the reactants and the products, among the states that it calculated. In r²SCAN+rVV10 it's from the path's start to the products apart.", "eV": {"r²SCAN+rVV10": 1.32, "HSE06-D3(BJ)": 1.31, "rev-vdW-DF2": 1.28, "RPBE": 1.39}, "agreement": "The slab's 3 methods with dispersion span 0.04 eV, or 3% of r²SCAN+rVV10's value.", "zero_point_term_to_add_eV": {"r²SCAN+rVV10": -0.02}}, {"quantity": "adsorption energy", "definition": "The energy of the path's start less that of the reactants apart. It's negative where the gas binds, before it reacts. Only places near the reacting sites were searched.", "eV": {"r²SCAN+rVV10": -0.07, "HSE06-D3(BJ)": -0.1, "rev-vdW-DF2": -0.07, "RPBE": 0.03}, "agreement": "The slab's 3 methods with dispersion agree on the sign, and span 0.03 eV.", "zero_point_term_to_add_eV": {"r²SCAN+rVV10": 0.06}}, {"quantity": "reaction energy", "definition": "The energy of the products apart less that of the reactants apart. It's negative where the step releases energy. The surface after was relaxed from this path's end, and may not be in its lowest form.", "eV": {"r²SCAN+rVV10": 1.25, "HSE06-D3(BJ)": 1.21, "rev-vdW-DF2": 1.22, "RPBE": 1.06}, "agreement": "The slab's 3 methods with dispersion agree on the sign, and span 0.04 eV, or 3% of r²SCAN+rVV10's value. RPBE, without dispersion, has the same sign as r²SCAN+rVV10.", "zero_point_term_to_add_eV": {"r²SCAN+rVV10": 0.04}}, {"quantity": "reaction energy before anything leaves", "definition": "The energy of the path's end less that of the reactants apart.", "eV": {"r²SCAN+rVV10": 0.94, "HSE06-D3(BJ)": 0.86, "rev-vdW-DF2": 0.93, "RPBE": 1.27}, "agreement": "The slab's 3 methods with dispersion agree on the sign, and span 0.08 eV, or 9% of r²SCAN+rVV10's value. RPBE, without dispersion, has the same sign as r²SCAN+rVV10.", "zero_point_term_to_add_eV": {"r²SCAN+rVV10": 0.07}}, {"quantity": "desorption energy of what leaves", "definition": "The energy of the products apart less that of the path's end. It includes the surface's relaxation afterwards, and no barrier to it was searched for.", "eV": {"r²SCAN+rVV10": 0.32, "HSE06-D3(BJ)": 0.35, "rev-vdW-DF2": 0.28, "RPBE": -0.21}, "agreement": "The slab's 3 methods with dispersion agree on the sign, and span 0.07 eV, or 22% of r²SCAN+rVV10's value. RPBE, without dispersion, has the opposite sign to r²SCAN+rVV10.", "zero_point_term_to_add_eV": {"r²SCAN+rVV10": -0.03}}], "rate_constants": {"about": "log₁₀ of rates in s⁻¹ over one saddle at one site, by harmonic transition-state theory. Each takes its method's energies, and r²SCAN+rVV10's quantum vibrations of the atoms that the zero-point terms cover, with those under 50 cm⁻¹ raised to that. The spread is that of the methods with dispersion. It isn't the whole error, since tunnelling, other paths, anharmonic motion and the other atoms' entropy are left out. None is given where a barrier is too low for the theory, or from a molecule that the method binds by under 3kT. They haven't been checked against measurements, and aren't rates of growth or etching.", "tables": [{"of": "From the gas over the saddle. It's for a free site and an ideal gas at 1 Torr, and holds while adsorbed molecules mostly desorb again. None is given where they would mostly fill the site. The products lie above this saddle, so the whole step can be far slower.", "rates": [{"celsius": 400, "log10_per_second": {"r²SCAN+rVV10": -3.9, "HSE06-D3(BJ)": -3.9, "rev-vdW-DF2": -3.9, "RPBE": -7.1}, "spread_in_decades": 0.0}, {"celsius": 550, "log10_per_second": {"r²SCAN+rVV10": -2.6, "HSE06-D3(BJ)": -2.6, "rev-vdW-DF2": -2.6, "RPBE": -5.2}, "spread_in_decades": 0.0}, {"celsius": 700, "log10_per_second": {"r²SCAN+rVV10": -1.6, "HSE06-D3(BJ)": -1.7, "rev-vdW-DF2": -1.7, "RPBE": -3.9}, "spread_in_decades": 0.1}]}, {"of": "Backwards from the path's end over the saddle. The molecule can desorb instead, so this doesn't rank gases by how readily they react.", "rates": [{"celsius": 400, "log10_per_second": {"r²SCAN+rVV10": null, "HSE06-D3(BJ)": 11.5, "rev-vdW-DF2": null, "RPBE": null}}, {"celsius": 550, "log10_per_second": {"r²SCAN+rVV10": null, "HSE06-D3(BJ)": 11.6, "rev-vdW-DF2": null, "RPBE": null}}, {"celsius": 700, "log10_per_second": {"r²SCAN+rVV10": null, "HSE06-D3(BJ)": 11.7, "rev-vdW-DF2": null, "RPBE": null}}]}]}, "states": {"about": "All of these are r²SCAN+rVV10's, unless a key names another method. An atom's number is its place in the cell, and a bonded neighbour is any atom within about 1.3 times the sum of the covalent radii, which at a saddle can be a mere contact. Energies count from the surface before the step, with any arriving gas far away. An imaginary wavenumber is from DFT's curvature along a direction that the optimiser's model gave, so its size is a lower limit. Stiff vibrations are the harmonic ones above 1300 cm⁻¹, of the atoms around the reacting bonds alone. Bader's charges are left out where their basins were doubtful, and on a slab with covalent bonds between like atoms, where their signs can mislead. Löwdin's are on another scale, and are too positive by the electrons that their orbitals miss, as their mean shows. A slab's gap and edges are those of the whole thin slab at its k-points, surface states and underside included, so they aren't the material's own. Those points omit Γ, so they can overstate even the slab's gap, and serve only to compare states. Where a molecule has no bound empty level, its LUMO is a state of its box. The dipole is the whole cell's, and is positive where its positive end is on top.", "in_order": [{"state": "the surface before the step", "is": "a minimum", "lengths_Å": {"In14–Cl126": 2.38}, "stiff_vibrations_per_cm": [2197], "bonded_neighbours_Å": {"In14": "Cl126 2.38, As31 2.63, As27 2.66, As4 2.69", "Cl126": "In14 2.38"}, "loewdin_charges_e": {"In14": 0.46, "Cl126": -0.37, "mean of all atoms": 0.03}, "gap_eV": {"r²SCAN+rVV10": 1.12, "HSE06-D3(BJ)": 1.49}, "band_edges_from_the_vacuum_eV": {"r²SCAN+rVV10": {"highest_filled": -5.29, "lowest_empty": -4.16}, "HSE06-D3(BJ)": {"highest_filled": -5.48, "lowest_empty": -3.99}}, "dipole_e_Å": -0.68}, {"state": "the arriving gas", "is": "a molecule of H₂", "lengths_Å": {"H127–H128": 0.74}, "stiff_vibrations_per_cm": [4431], "bonded_neighbours_Å": {"H127": "H128 0.74", "H128": "H127 0.74"}, "loewdin_charges_e": {"H127": 0.04, "H128": 0.04, "mean of all atoms": 0.04}, "homo_lumo_gap_eV": {"r²SCAN+rVV10": 10.91, "HSE06-D3(BJ)": 11.48}}, {"state": "the path's start", "is": "a minimum", "energy_eV": -0.07, "lengths_Å": {"H128–Cl126": 3.11, "H127–H128": 0.75, "H127–In14": 3.77, "In14–Cl126": 2.38}, "stiff_vibrations_per_cm": [2199, 4357], "bonded_neighbours_Å": {"In14": "Cl126 2.38, As31 2.62, As27 2.66, As4 2.69", "Cl126": "In14 2.38", "H127": "H128 0.75", "H128": "H127 0.75"}, "loewdin_charges_e": {"In14": 0.45, "Cl126": -0.37, "H127": 0.03, "H128": 0.04, "mean of all atoms": 0.03}, "gap_eV": {"r²SCAN+rVV10": 1.12, "HSE06-D3(BJ)": 1.49}, "dipole_e_Å": -0.66}, {"state": "the saddle", "is": "a saddle", "energy_eV": 0.97, "lengths_Å": {"H128–Cl126": 1.54, "H127–H128": 1.02, "H127–In14": 1.88, "In14–Cl126": 3.68}, "angles_deg": {"H127–H128–Cl126": 178, "In14–Cl126–H128": 29}, "imaginary_wavenumber_per_cm": 129, "stiff_vibrations_per_cm": [1487, 2190], "bonded_neighbours_Å": {"In14": "H127 1.88, As31 2.61, As27 2.65, As4 2.68", "Cl126": "H128 1.54", "H127": "In14 1.88", "H128": "Cl126 1.54"}, "loewdin_charges_e": {"In14": 0.38, "Cl126": -0.31, "H127": -0.11, "H128": 0.19, "mean of all atoms": 0.03}, "gap_eV": {"r²SCAN+rVV10": 1.1, "HSE06-D3(BJ)": 1.46}, "dipole_e_Å": -0.39}, {"state": "the path's end", "is": "a minimum", "energy_eV": 0.94, "lengths_Å": {"H128–Cl126": 1.35, "H127–H128": 1.41, "H127–In14": 1.78, "In14–Cl126": 3.88}, "stiff_vibrations_per_cm": [1501, 2098, 2190], "bonded_neighbours_Å": {"In14": "H127 1.78, As31 2.63, As27 2.67, As4 2.68", "Cl126": "H128 1.35", "H127": "In14 1.78", "H128": "Cl126 1.35"}, "loewdin_charges_e": {"In14": 0.33, "Cl126": -0.19, "H127": -0.15, "H128": 0.23, "mean of all atoms": 0.03}, "gap_eV": {"r²SCAN+rVV10": 1.12, "HSE06-D3(BJ)": 1.48}, "dipole_e_Å": -0.44}, {"state": "the surface after the step", "is": "a minimum", "lengths_Å": {"H127–In14": 1.73}, "stiff_vibrations_per_cm": [1758, 2189], "bonded_neighbours_Å": {"In14": "H127 1.73, As31 2.64, As27 2.69, As4 2.70", "H127": "In14 1.73"}, "loewdin_charges_e": {"In14": 0.32, "H127": -0.11, "mean of all atoms": 0.03}, "gap_eV": {"r²SCAN+rVV10": 1.13, "HSE06-D3(BJ)": 1.5}, "band_edges_from_the_vacuum_eV": {"r²SCAN+rVV10": {"highest_filled": -5.17, "lowest_empty": -4.04}, "HSE06-D3(BJ)": {"highest_filled": -5.36, "lowest_empty": -3.87}}, "dipole_e_Å": -0.49}, {"state": "the leaving gas", "is": "a molecule of HCl", "lengths_Å": {"H128–Cl126": 1.28}, "stiff_vibrations_per_cm": [2969], "bonded_neighbours_Å": {"Cl126": "H128 1.28", "H128": "Cl126 1.28"}, "loewdin_charges_e": {"Cl126": -0.19, "H128": 0.28, "mean of all atoms": 0.05}, "homo_lumo_gap_eV": {"r²SCAN+rVV10": 7.77, "HSE06-D3(BJ)": 8.29}}]}, "structures": {"about": "Positions in Å of the reacting groups and the atoms that hold them, with the vacuum along +z. The slab is periodic in its plane, so two bonded atoms may be printed a cell apart. The minima and saddles are r²SCAN+rVV10's.", "the path's start": "As4 8.66 7.46 15.79; In14 10.84 6.60 14.47; As27 10.88 4.26 13.20; As31 10.93 8.60 12.78; Cl126 12.82 6.68 15.80; H127 10.39 4.15 17.30; H128 10.98 4.57 17.15", "the saddle": "As4 8.63 7.48 15.80; In14 10.75 6.59 14.43; As27 10.89 4.26 13.20; As31 10.95 8.61 12.78; Cl126 14.39 6.46 13.90; H127 12.34 6.64 15.43; H128 13.17 6.57 14.84", "the path's end": "As4 8.64 7.47 15.79; In14 10.86 6.60 14.55; As27 10.88 4.29 13.22; As31 10.96 8.57 12.81; Cl126 14.73 6.46 14.30; H127 12.30 6.63 15.59; H128 13.55 6.55 14.95"}, "run_times": ["relaxations with the learned potential PET-MAD and D3(BJ) (126 atoms): 28 s on 8 vCPUs (Intel Xeon).", "search for the step's paths with the learned potential PET-MAD and D3(BJ) (128 atoms): 824 s on 16 vCPUs (Intel Xeon).", "r²SCAN+rVV10 relaxation in our DFT code, with the learned potential PET-MAD choosing the steps, 5 runs (126 to 128 atoms): 161 to 318 s each on 16 vCPUs (AMD EPYC, Intel Xeon).", "r²SCAN+rVV10 single point in our DFT code, with a search for lower electronic states, 8 runs (126 to 128 atoms): 309 to 813 s each on 16 vCPUs (AMD EPYC, Intel Xeon).", "r²SCAN+rVV10 relaxation of a molecule in our DFT code, with the learned potential PET-MAD choosing the steps, 2 runs (2 atoms): 15 to 39 s each on 8 vCPUs (AMD EPYC, Intel Xeon).", "r²SCAN+rVV10 single point of a molecule in our DFT code, with a search for lower electronic states, 2 runs (2 atoms): 18 to 39 s each on 8 vCPUs (AMD EPYC, Intel Xeon).", "r²SCAN+rVV10 search for saddles and their ends in our DFT code, with the learned potential PET-MAD choosing the steps (128 atoms): 2,066 s on 16 vCPUs (Intel Xeon).", "rev-vdW-DF2 single point of a molecule in our DFT code, with a search for lower electronic states, 2 runs (2 atoms): 9 to 32 s each on 8 vCPUs (AMD EPYC, Intel Xeon).", "RPBE single point of a molecule in our DFT code, with a search for lower electronic states, 2 runs (2 atoms): 6 to 18 s each on 8 vCPUs (AMD EPYC, Intel Xeon).", "HSE06-D3(BJ) single point of a molecule in our DFT code, with a search for lower electronic states, 2 runs (2 atoms): 9 to 34 s each on 8 vCPUs (AMD EPYC, Intel Xeon).", "rev-vdW-DF2 single point in our DFT code, with a search for lower electronic states (126 atoms): 226 s on 16 vCPUs (AMD EPYC).", "RPBE single point in our DFT code, with a search for lower electronic states (126 atoms): 205 s on 16 vCPUs (AMD EPYC).", "HSE06-D3(BJ) single point in our DFT code, with a search for lower electronic states (126 atoms): 52 s on one H100.", "rev-vdW-DF2 single points on 4 structures in our DFT code, with a search for lower electronic states (128 atoms): 1,280 s on 16 vCPUs (Intel Xeon).", "RPBE single points on 4 structures in our DFT code, with a search for lower electronic states (128 atoms): 1,370 s on 16 vCPUs (Intel Xeon).", "HSE06-D3(BJ) single points on 4 structures in our DFT code, with a search for lower electronic states (128 atoms): 173 s on one H100.", "r²SCAN+rVV10 force constants by finite differences in our DFT code, 5 runs (126 to 128 atoms): 1,121 to 3,066 s each on 16 vCPUs (AMD EPYC, Intel Xeon).", "r²SCAN+rVV10 force constants by finite differences in our DFT code, 2 runs (2 atoms): 22 to 68 s each on 8 vCPUs (AMD EPYC, Intel Xeon)."]}